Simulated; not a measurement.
{"formula": "Ca2Zn5Ga", "space_group": "Cmcm", "property": "orbital make-up of the electronic states", "method": {"name": "r²SCAN, with Löwdin's projections of the states", "program": "our DFT code", "known_error": "In our tests on 61 crystals, our DFT code and VASP agreed within 0.05 eV on a centre and 1 point on a share nine times in ten, but another choice of orbitals often changes a share by 10 to 60% of itself, and typically moves a centre by 0.1 eV, or by 0.3 for an early metal's d and 0.7 for a metal's p."}, "notes": ["Our DFT code projects the states on free atoms' orbitals, made orthogonal by Löwdin's method, and our own script averages over energy, so counts and shares are approximate.", "A shell's centre is the mean energy of the middle 80% of its filled states, over all its element's atoms, and its marks are the means around their 10% and 90% points. Its count includes its share of the bonds, so a formally empty shell has one too.", "In our tests against measurement (in arXiv:1505.05245 and arXiv:2007.11150), r²SCAN put the d states of Zn and Cd 1.6 to 3.2 eV too high.", "Energies are from the Fermi level, and states are counted down to −17 eV. A shell may have gaps between its marks, so its centre is a mean and needn't be a level. Weight in a distant band can pull a mark far out, and the centre too.", "Densities of states are of both spins, and are converged to about 5%, except beside narrow peaks and in dips. Those at the Fermi level are averaged over about 0.1 eV, so beside a steep edge they take in its tail.", "The empty d shell of Ca is projected on for the shares, and not for the counts.", "The d shell of Ca is wide enough to take in part of the neighbours' states, so its weight at the Fermi level can be too high."], "caution": "Some of these results are doubtful; see the notes after them.", "values": {"filled_shells": {"Zn 3d": {"electrons_per_atom": 10.0, "centre_eV": -7.44, "lower_mark_eV": -7.9, "upper_mark_eV": -7.0}, "Ga 4s": {"electrons_per_atom": 1.7, "centre_eV": -6.17, "lower_mark_eV": -8.1, "upper_mark_eV": -2.5}, "Ga 4p": {"electrons_per_atom": 3.4, "centre_eV": -1.86, "lower_mark_eV": -5.0, "upper_mark_eV": -0.4}}, "states_at_the_fermi_level_per_eV_per_atom": 0.48, "mean_states_per_eV_per_atom_in_ranges_from_the_fermi_level": {"−1.5 to 0 eV": 0.44, "−0.3 to 0 eV": 0.49, "0 to 0.3 eV": 0.51, "0 to 1.5 eV": 0.35}, "shares_at_the_fermi_level_percent": {"Ca 3d": 33, "Ga 4p": 21, "Zn 3d": 1, "Ga 4s": 1, "the rest": 45}, "states_at_the_fermi_level_per_eV_per_atom_of_its_element": {"Ca 3d": 0.64, "Zn 3d": 0.008, "Ga 4s": 0.028, "Ga 4p": 0.8}}, "structure": {"cell": {"a": 4.377, "b": 15.91, "c": 8.939}, "sites": [["Ca", "4a", 0, 0, 0], ["Ca", "4c", 0, 0.2011, 0.25], ["Zn", "4c", 0, 0.4, 0.25], ["Zn", "8f", 0, 0.1849, 0.6088], ["Zn", "8f", 0, 0.3478, 0.5192], ["Ga", "4c", 0, 0.5587, 0.25]], "relaxed_in": "r²SCAN", "starting_structure": "a calculated one from the Alexandria database"}, "ground_state": {"method": "r²SCAN", "program": "our DFT code", "energy_above_hull_meV_per_atom": 34, "magnetic_order": "none"}, "notes_on_the_results": {"notes": ["Within 1.5 eV of the Fermi level the density of states, per eV and atom and averaged over about 0.1 eV, is highest (0.52) at +0.15 eV. It stays above half of that from −2.18 to +1.18 eV, which reaches beyond those 1.5 eV. Within 1.5 eV of the Fermi level it is lowest (0.23) at +1.45 eV.", "The rest of the states lies in shells that aren't named, such as most elements' outer s, or in no orbital, as between the atoms. At the Fermi level it is so large that the named shells are a poor description. Most metals' empty p shells aren't projected on, so their neighbours' counts and shares take in part of that weight."]}, "run_times": {"this_property": ["Our DFT code, r²SCAN single point with density of states, 2 runs (16 atoms, 324 k-points, 2,048-point k-mesh for the density of states): 2.1 to 3.5 min each on 16 vCPUs (Intel Xeon).", "Of these, the runs added for the analysis of the shells (methods run: r²SCAN) used 34 vCPU-minutes.", "Of these, the runs added for the analysis of the Fermi level (methods run: r²SCAN) used 57 vCPU-minutes.", "A calculation may also rest on runs that weren't added for it."]}}